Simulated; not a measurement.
{"formula": "ScAgAu2Zn2", "space_group": "P-3m1", "property": "plasma frequency and Fermi velocity", "method": {"name": "r²SCAN", "program": "The DFT code and BoltzTraP2 26.3.1", "known_error": "In our tests on 28 metals, its plasma frequencies missed the measured ones by 13% in the median and were mostly too high, most of all in the magnets Fe and FeSn, at 1.7 and 2.6 times the measured."}, "notes": ["BoltzTraP2 interpolated the bands from 606 irreducible k-points. The sums over the Fermi surface are at 300 K, without spin–orbit coupling. The plasma frequency is Drude's, unscreened. All electrons are taken to have one mean free path λ, which isn't calculated. Correlations that make electrons heavier are left out."], "structure": {"cell": {"a": 4.459, "c": 5.965}, "sites": [["Sc", "1a", 0, 0, 0], ["Ag", "1b", 0, 0, 0.5], ["Au", "2d", "1/3", "2/3", 0.2427], ["Zn", "2d", "1/3", "2/3", 0.7156]], "relaxed_in": "r²SCAN", "starting_structure": "a calculated one from the Alexandria database"}, "values": {"plasma_frequency_eV": 5.79, "rms_fermi_velocity_1e5_m_per_s": 7.48, "resistivity_times_mean_free_path_1e-16_ohm_m2": 11.5, "lowest_plasma_frequency_eV": 5.19, "highest_plasma_frequency_eV": 6.06, "resistivity_times_mean_free_path_along_best_axis_1e-16_ohm_m2": 10.6, "resistivity_times_mean_free_path_along_worst_axis_1e-16_ohm_m2": 13.8}, "ground_state": {"method": "r²SCAN", "program": "dft", "energy_above_hull_meV_per_atom": 21, "magnetic_order": "none"}, "notes_on_the_results": {"notes": ["The plasma frequency is 6.06 eV in the ab plane and 5.19 along c, with a root mean square of 5.79. On their own k-mesh, these sums have 0.39 states per eV and atom at the Fermi level.", "The resistivity times λ is 10.6 × 10⁻¹⁶ Ω m² in the ab plane and 13.8 along c, with a harmonic mean of 11.5."]}, "run_times": {"this_property": ["r²SCAN single point with band energies, 2 runs (6 atoms, 525 k-points): 14 s (bands at 98 k-points) and 24 s (bands at 231 k-points) on 4 vCPUs (AMD EPYC).", "r²SCAN single point with band energies, 3 runs (6 atoms, 525 k-points): from 7 s to 10 s (both of those: bands at 320 k-points) on 16 vCPUs (AMD EPYC), summing to 25 s.", "BoltzTraP2, band interpolation and Boltzmann transport, 3 runs (6 atoms, 6 bands): from 11 s (98 irreducible k-points) to 14 s (606 irreducible k-points) on 4 vCPUs (AMD EPYC), summing to 37 s.", "Together these used 12 vCPU-minutes."]}}